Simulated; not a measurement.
{"formula": "Hf3Ir5B2", "space_group": "P4/mbm", "property": "Bader charges", "method": {"name": "r²SCAN, with Bader's analysis of the density", "program": "our DFT code", "known_error": "In our tests on over 100 crystals, our DFT code's and VASP's mean charges of an element differed by 0.01 e in the median, and by about 0.3 e at most, in perchlorates, where our DFT code's match a calculation with all the electrons."}, "notes": ["Sites are numbered by element in the order of the structure's list, and are given only where an element's atoms differ by 0.05 e or more.", "A Bader charge is not an oxidation state: in a salt it's usually smaller, and in an alloy it also counts how the atoms share the space.", "Our own script averages the atoms' charges, and gives any maximum of the density on a bond between two like atoms of a non-metal or metalloid to those atoms.", "Electrons between the atoms, as in an electride, count as an atom's unless the density has a maximum there.", "The values leave out spin–orbit coupling."], "values": {"mean_charges_e": {"Hf": 1.91, "Ir": -1.13, "B": -0.04}, "charges_of_unlike_sites_e": {"Hf1": 1.81, "Hf2": 1.96, "Ir1": -0.86, "Ir2": -1.2}, "mean_basin_volumes_Å3": {"Hf": 11.8, "Ir": 18.8, "B": 7.3}}, "structure": {"cell": {"a": 9.236, "c": 3.376}, "sites": [["Hf", "2a", 0, 0, 0], ["Hf", "4g", 0.1761, 0.6761, 0], ["Ir", "2c", 0, 0.5, 0.5], ["Ir", "8j", 0.0727, 0.2202, 0.5], ["B", "4g", 0.3812, 0.8812, 0]], "relaxed_in": "r²SCAN", "starting_structure": "a measured one from the Crystallography Open Database"}, "ground_state": {"method": "r²SCAN", "program": "our DFT code", "energy_above_hull_meV_per_atom": 83, "magnetic_order": "none"}, "run_times": {"this_property": ["Our DFT code, r²SCAN single point with Bader charges (20 atoms, 324 k-points): 31 s on 16 vCPUs (AMD EPYC)."]}}